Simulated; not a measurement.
{"formula": "CuSeO4", "space_group": "C222_1", "property": "effective masses", "method": {"name": "r²SCAN without spin–orbit coupling or phonons, as the bare bands' conductivity masses, averaged over each edge's carriers at 300 K", "program": "The DFT code and BoltzTraP2 26.3.1"}, "notes": ["A carrier's mass is the harmonic mean over directions.", "The distance to the next band is the least at one k-point, among the states within 0.1 eV of the edge.", "A density-of-states mass is that of one band with both spins which would hold as many carriers.", "The moments are held in their order, which a real crystal may have lost at 300 K. Another order, even of nearly the same energy, can halve or double a heavy mass.", "Coordinates of k are in the reciprocal axes of the conventional cell.", "The remaining notes are on the crystal's structure and ground state.", "r²SCAN binds monovalent Cu in oxides too weakly against divalent Cu and the metal, by about 0.1 eV for each Cu atom in our test against measurement. So it makes Cu₂O unstable against CuO and Cu, though the real one is stable.", "r²SCAN can choose the wrong magnetic order, or give one to a crystal that really has none."], "caution": "Some of these results are doubtful; see the notes after them.", "values": {"electron_mass_mₑ": 8.8, "electron_masses_by_direction_mₑ": {"along c": 5.1, "along b": 14, "along a": 14}, "electron_density_of_states_mass_mₑ": 8.2, "effective_density_of_conduction_states_at_300_K_per_cm3": 5.9e+20, "conduction_bottom_at": "near k = (0, 0.25, 0)", "distance_to_the_next_conduction_band_of_its_spin_eV": 0.0, "distance_to_the_conduction_bottom_of_the_other_spin_eV": 1.83, "hole_mass_mₑ": 4.2, "hole_masses_by_direction_mₑ": {"along b": 2.8, "along c": 3.6, "along a": 15}, "hole_density_of_states_mass_mₑ": 3.2, "effective_density_of_valence_states_at_300_K_per_cm3": 1.4e+20, "valence_top_at": "zone-boundary point k = (0, 1, 0)", "distance_to_the_next_valence_band_of_its_spin_eV": 0.12, "distance_to_the_valence_top_of_the_other_spin_eV": 0.19}, "structure": {"cell": {"a": 5.318, "b": 8.186, "c": 7.712}, "sites": [["Cu", "4b", 0, 0.2066, 0.25], ["Se", "4a", 0.394, 0, 0], ["O", "8c", 0.074, 0.3415, 0.0493], ["O", "8c", 0.2204, 0.0344, 0.1727]], "relaxed_in": "r²SCAN", "starting_structure": "a calculated one from the Alexandria database"}, "ground_state": {"method": "r²SCAN", "program": "dft", "energy_above_hull_meV_per_atom": 54, "magnetic_order": "ferromagnetic", "kind_of_order_is_decided_in_this_method": false}, "notes_on_the_results": {"notes": ["HSE06 puts the valence top in the other spin, so the holes' masses may differ from these.", "The gap of these bands, 1.24 eV, is well under HSE06's, 3.78, but HSE06 can overstate the gaps of such compounds, so either may be the nearer.", "The remaining notes are on the crystal's structure and ground state.", "The crystal lies 54 meV per atom above another structure of this formula, one from the Materials Project in space group Pnma.", "The magnetic order is undecided, since the lowest states are too close to rank with confidence.", "The gap depends on the order: in r²SCAN and on the same k-points, another state, with opposed spins and no net moment, has a gap that is 0.10 eV wider.", "Without a U, the gap in r²SCAN of a compound with moments on an open d shell can be several times too narrow."], "on_the_method": {"known_error": "We have no test on magnets or on bands as narrow as its electrons' and holes', whose masses depend strongly on the functional, and whose real carriers often hop as small polarons."}}, "run_times": {"this_property": ["r²SCAN single point with band energies, 6 runs (12 atoms, 256 k-points, spin-polarised): from 14 s (bands at 1 k-point) to 42 s (bands at 320 k-points) on 16 vCPUs, summing to 3.0 min.", "BoltzTraP2, band interpolation and Boltzmann transport (12 atoms, 8 bands, 514 irreducible k-points): 12 s on 4 vCPUs (AMD EPYC).", "Together these used 49 vCPU-minutes."]}}